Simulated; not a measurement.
{"step": "MoO2Br2* → MoOBr2* + O*", "covered_by": "H*, 12 in the cell, or 10.8 a nm²", "face": "Mo(321)", "about": "Part of a network of reactions for the thermal atomic layer deposition of Mo on itself. The slab was cut from the crystal at rev-vdW-DF2's lattice (a = 3.149 Å), and is 8.2 Å thick, with its lowest 45% of atoms held. It has narrow (110) terraces, between close-packed steps. In rev-vdW-DF2's tests of this slab with Cl, CO and an adatom, a finer k-mesh than the energies' moved an energy of adsorption by up to 0.02 eV (0.9%), a wider cell (where the site was the same) by 0.010 eV (0.5%), and more held layers by 0.007 eV (0.4%), where the percentages are of those energies' mean size.", "method": "Plane-wave PAW DFT in our DFT code. rev-vdW-DF2 made the structures and vibrations, from starts that learned potentials proposed, and r²SCAN+rVV10, optB88-vdW and RPBE are single points on those structures. optB88-vdW is close kin to rev-vdW-DF2, so their agreement shows little. RPBE has no dispersion, so it binds large fragments too weakly, to the slab and to each other. A star marks what is adsorbed. Energies are electronic, with no zero-point energy unless they say so. PET-MAD ran with D3 dispersion. The slab is Mo66, with its lowest 30 atoms held, in a cell of 1.11 nm² by 25 Å, with a dipole correction. Its k-mesh is 2×2 shifted for structures and 3×3 for energies, which are extrapolated from a Gaussian smearing of 0.2 eV. Each energy had a search for lower electronic states. rev-vdW-DF2's also tested for a magnet, and the other methods have spin only where it found one. In a bond or a structure the slab's atoms are marked (s) and the layer's (l), and z is from the slab's highest atom under the layer alone. Atoms count as bonded within 1.22 times the sum of their covalent radii plus 0.1 Å, and hollows of different stacking aren't told apart. Wavenumbers are with the slab held still, so by the reduced mass the stretch of a bond to one of its atoms is too low, by up to about half where that atom is much the lighter. The layer is held still too, so the stretch of a heavy atom's bond to one of its light atoms can be several times too low. The layer's copies are spectators, and whatever the equation names is added to them. Every structure has that same count, which stay whole on the slab but are arranged anew, and its energy is taken against the layer alone, as its own search arranged it, which needn't be the lowest way. What is added can squeeze the spectators into the rest of a small cell, which can cost more than on a wide face at this coverage. Only a metal atom that is added, bare or in a complex, may bond to spectators, and not if one of its ligands is their like. Any other bond to one counts as another species, and so as another step. Whether such a layer would form, or last at a process's temperature, isn't tested here. Each reactant and product is at its lowest found, in a cell of its own with the whole layer. But MoO2Br2* was sought by landing the free molecule, so a lower form may lie behind a barrier. A path may pass through such a form, and the values still count from the given one.", "the_layer_alone_in_rev-vdW-DF2": {"copies_by_their_bonds": {"H to 3 Mo": 6, "H to 2 Mo": 6}}, "search": "The learned potential PET-MAD began 18 scans and 40 guesses with the bonds half made, tried tops in 64 further arrangements of the spectators, and refined the lowest. DFT tried 1 of its lowest paths, and a lower one may exist. Moves between sites, of the spectators too, are taken to be faster than the step.", "known_errors": ["Against 15 barriers of small molecules on Ru, Rh, Ir and NiAl, derived from measurements (three are those of functionals that match molecular beams, one of them RPBE), the mean absolute error was 0.41 eV (46% of the mean size) in rev-vdW-DF2, 0.50 (55%) in r²SCAN+rVV10, 0.35 (39%) in optB88-vdW and 0.16 (18%) in RPBE. On average rev-vdW-DF2 put the 7 from the gas 0.56 eV (77%) too low, the 5 splittings on the surface 0.29 eV (31%) too low and the 3 recombinations 0.28 eV (22%) too high. In rev-vdW-DF2, 29 differences between them of over 0.2 eV (0.87 on average) were 58% off, and 86% had the right sign. So rev-vdW-DF2 missed our pass mark (0.2 eV and 25%, with differences under 50% off and 85% right in sign). RPBE met it. Trends between faces are barely tested. No measured case had a halogen, a precursor or a large ligand, or was on Mo or a silicide.", "In all 26 whole reactions that were checked against tabulated enthalpies (of metal halides, carbonyls and RuO₄), all four methods put the way from the gaseous precursor to the film too far uphill, by a mean 1.6 to 1.9 eV a molecule (47% to 57% of the mean size). Their spread doesn't show this error, and how it's shared among the steps is unknown.", "That check is of clean faces. Among spectators only two values were checked, water's binding among O on Ru and CO's barrier to burning among O on Rh (with 0.44 of a layer, against the measured 0.5), and the mean absolute error was 0.18 eV (20% of the mean size) in rev-vdW-DF2, 0.33 (37%) in r²SCAN+rVV10, 0.18 (21%) in optB88-vdW and 0.27 (30%) in RPBE. These are too few for a pass.", "A lower arrangement may exist. A fragment that is no step's reactant has seldom had such a start.", "Of 161 random states and tops on covered faces, a search twice as long from another seed found one lower by over 0.1 eV for 29 (18%), by 1.12 eV at most, and only a higher one for 25. It found one for 1 of the 2 that had none.", "In 14 random cases with no spin in the narrower cells, VASP's r²SCAN+rVV10 gave the saddles' heights over their two ends within 0.008 eV of this program's on average (1.0% of their mean size), and 0.04 eV at worst."], "outcome": "The top is a saddle that was converged on DFT's forces, with a negative curvature along its mode. DFT relaxations from its two sides gave the structures before and after it. Those could stop at 0.05 eV/Å, so either may be a shelf and no true minimum.", "top_above_the_reactants_eV": {"covered": {"rev-vdW-DF2": 0.5, "r²SCAN+rVV10": 0.55, "optB88-vdW": 0.53, "RPBE": 0.49, "range": "0.06 eV, 12% of their mean size (0.05 eV without RPBE)"}, "clean": {"rev-vdW-DF2": 0.21, "r²SCAN+rVV10": 0.19, "optB88-vdW": 0.22, "RPBE": 0.22}}, "top_above_the_free_molecule_eV": {"covered": {"rev-vdW-DF2": -4.52, "r²SCAN+rVV10": -5.06, "optB88-vdW": -4.29, "RPBE": -2.16, "range": "2.90 eV, 72% of their mean size (0.77 eV without RPBE)", "signs": "agree"}, "clean": {"rev-vdW-DF2": -6.25, "r²SCAN+rVV10": -6.97, "optB88-vdW": -6.16, "RPBE": -4.19}}, "rise_of_the_top_from_the_clean_face_eV": {"rev-vdW-DF2": 1.73, "r²SCAN+rVV10": 1.9, "optB88-vdW": 1.87, "RPBE": 2.03, "range": "0.30 eV, 16% of their mean size (0.17 eV without RPBE)", "signs": "agree"}, "entrance": "PET-MAD pressed the molecule through the layer onto the slab and lifted it off in several ways, and DFT relaxed only the highest point of the lowest one or two, with the height of its centre held and springs that keep its bonds from stretching far, which can raise it. A point whose layer then moved by over 0.8 Å is passed over, so the easiest way in may be lower. It lay 3.9 Å from the slab, and at -0.36 eV against the free molecule in rev-vdW-DF2. So no clear barrier over the gas was seen, but the potential may hide one further in.", "rates": {"about": "By transition-state theory, at kT/h over the highest in free energy of the top and the two sides, with no tunnelling, diffusion or count of equivalent paths. Where two fragments meet, a constant is per site, and is to be multiplied by both coverages. The adsorbate's atoms vibrate harmonically on a rigid slab, with imaginary modes and those under 50 cm⁻¹ raised to that, which understates the entropy of what is loosely bound. They leave out the layer's own vibrations and the entropy of its arrangements. The products apart have no energy here, so no rise to them is counted.", "°C": [200, 300, 400], "forward": {"rev-vdW-DF2_zero_point_change_to_the_top_eV": -0.02, "rev-vdW-DF2_prefactor_over_the_top_at_300_°C_per_s": "3.9e+12", "log10_rate_constant_per_s": {"rev-vdW-DF2": [7.4, 8.3, 9.0], "r²SCAN+rVV10": [6.8, 7.9, 8.6], "optB88-vdW": [7.1, 8.1, 8.8], "RPBE": [7.5, 8.4, 9.0], "range": [0.7, 0.5, 0.4], "range_without_RPBE": [0.6, 0.4, 0.4]}}, "from_the_gas": {"about": "Of an ideal gas that is trapped at every collision, and then either leaves or takes this step, on 15 sites a nm². It assumes a free way to where the path begins, which may be a ready hole in the layer, so the real chance may be orders of magnitude lower.", "collisions_per_site_and_s_at_10_Pa": [4800.0, 4300.0, 4000.0], "log10_chance_per_collision_if_the_way_in_is_free": {"rev-vdW-DF2": [0.0, 0.0, 0.0], "r²SCAN+rVV10": [0.0, 0.0, 0.0], "optB88-vdW": [0.0, 0.0, 0.0], "RPBE": [0.0, 0.0, 0.0], "range": [0.0, 0.0, 0.0], "range_without_RPBE": [0.0, 0.0, 0.0]}}}, "in_rev-vdW-DF2": {"apart": {"MoO2Br2*": "Mo to 6 Mo; Br to 1 Mo; Br to 2 Mo; O to 2 Mo; O to 3 Mo"}, "along_the_path": {"before": {"eV_against_the_top_on_the_structures_mesh": -0.22, "parting_Mo1–O5_Å": 2.05, "bonded": "Mo to 5 Mo; Br to 1 Mo; Br to 3 Mo; O to 3 Mo; O to 2 Mo"}, "top": {"eV_against_the_top_on_the_structures_mesh": 0.0, "parting_Mo1–O5_Å": 2.6, "bonded": "Mo to 6 Mo; Br to 1 Mo; Br to 3 Mo; O to 3 Mo; O to 2 Mo"}, "after": {"eV_against_the_top_on_the_structures_mesh": -0.33, "parting_Mo1–O5_Å": 3.1, "bonded": "Mo to 6 Mo; Br to 1 Mo; Br to 3 Mo; O to 3 Mo; O to 2 Mo"}}, "at_the_top": {"bonds_to_the_slab_Å": {"Mo1–Mo(s)": [2.55, 2.68, 2.69, 2.86, 3.16, 3.24], "Br2–Mo(s)": [2.67], "Br3–Mo(s)": [2.79, 2.82, 2.96], "O4–Mo(s)": [2.04, 2.15, 2.17], "O5–Mo(s)": [1.97, 1.99]}, "own_bonds_Å": {"Mo1–Br2": 2.59, "Mo1–Br3": 2.71, "Mo1–O4": 2.05}, "bader_charge_e": -2.29, "bader_charges_e": {"Mo1": 0.73, "Br2": -0.47, "Br3": -0.46, "O4": -1.09, "O5": -0.99}, "work_function_eV": {"the_layer_alone": 5.1, "with_it": 4.98}, "wavenumbers_cm-1": "78i 59 71 98 117 126 139 180 204 232 290 338 451 505 534", "to_the_nearest_spectators_Å": ["O5–H(l) 2.57", "Br2–H(l) 2.76", "O5–H(l) 2.88"], "structure_Å": "Mo1 0.00 0.00 0.71; Br2 -1.95 0.45 2.35; Br3 1.02 2.26 1.79; O4 1.88 -0.66 0.19; O5 0.27 -2.52 1.30; Mo(s) 0.93 -1.43 -1.59; Mo(s) -1.09 0.46 -1.55; Mo(s) -0.07 2.90 -0.73; Mo(s) 1.90 1.13 -0.80; Mo(s) -3.08 -0.33 0.07; Mo(s) -1.26 -2.29 0.06; Mo(s) 2.81 3.44 0.00; Mo(s) 3.82 -0.83 -0.77; Mo(s) 0.91 -3.94 0.10; H(l) -1.85 -3.90 0.90; H(l) -3.26 1.60 0.22; H(l) 2.50 -4.34 1.10"}}, "notes": ["Past the top further bonds part, to give MoOBr* + Br* + O*, so the path doesn't end at the equation's products."], "doubts": ["Some of these results are doubtful; see the notes after them."], "notes_on_the_results": {"doubts": ["On PET-MAD 14 of 56 starts of MoO2Br2* broke up, so it may split where it reaches the slab, as most of those starts put it in a ready hole in the layer. Its state is only the lowest that stayed whole.", "In MoO2Br2* one Mo–Br bond is 3.13 Å, against another's 2.63, so that ligand has nearly left.", "In rev-vdW-DF2 1 of 5 starts of MoO2Br2* on the clean face didn't stay as they were. The lowest of those became MoO2Br* + Br*, 0.12 eV below the given state, which may be short-lived.", "On PET-MAD 83 of 112 starts of MoO2Br2* on the clean face broke up, so it may split as it lands. Its state is only the lowest that stayed whole."]}, "run_times": ["a search for a fragment's layers with the learned potential PET-MAD (92 atoms): 1,230 s on 16 vCPUs (AMD EPYC).", "anneals by molecular dynamics, and relaxations with a learned potential, and not DFT (78 atoms): 112 s on one shared H100.", "relaxations with a learned potential, and not DFT (78 atoms): 1 s on one shared H100.", "rev-vdW-DF2 relaxation of a slab in our DFT code, 4 runs (78 atoms): 66 to 80 s each on 16 vCPUs (AMD EPYC).", "rev-vdW-DF2 single point on a slab in our DFT code, with a search for lower electronic states, 4 runs (78 to 83 atoms): 27 to 554 s each on 16 vCPUs (AMD EPYC).", "a search for a fragment's poses with the learned potential PET-MAD (71 atoms): 907 s on 16 vCPUs (Intel Xeon).", "a search for a step's saddles with the learned potential PET-MAD, 2 runs (71 to 83 atoms): 445 to 1,135 s each on 16 vCPUs (AMD EPYC).", "a search for a fragment's poses among spectators with the learned potential PET-MAD (83 atoms): 782 s on 16 vCPUs (Intel Xeon).", "rev-vdW-DF2 search for a saddle and its ends in our DFT code, with the learned potential PET-MAD choosing the steps (83 atoms): 1,181 s on 16 vCPUs (Intel Xeon).", "r²SCAN+rVV10 single point on a slab in our DFT code, with a search for lower electronic states, 2 runs (78 to 83 atoms): 158 to 192 s each on 16 vCPUs (AMD EPYC).", "optB88-vdW single point on a slab in our DFT code, with a search for lower electronic states, 2 runs (78 to 83 atoms): 53 to 141 s each on 16 vCPUs (AMD EPYC, Intel Xeon).", "RPBE single point on a slab in our DFT code, with a search for lower electronic states, 2 runs (78 to 83 atoms): 51 to 73 s each on 16 vCPUs (AMD EPYC, Intel Xeon).", "rev-vdW-DF2 force constants of an adsorbate by finite differences in our DFT code (83 atoms): 397 s on 16 vCPUs (AMD EPYC)."]}